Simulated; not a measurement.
{"formula": "K2Hg3Sn2S8", "space_group": "Aea2", "property": "band gap under pressure", "method": {"name": "r²SCAN+rVV10, from cells of slightly less and more volume with the shape and atoms relaxed, at 0 K", "program": "dft", "known_error": "In our tests of r²SCAN on nine mostly stiff crystals without moments, the gap's dE/d ln V was on average 1.0 eV from the measured one and its dE/dP 7 meV per GPa, though a soft crystal's error per GPa can be many times that."}, "notes": ["The slopes leave out spin–orbit coupling, which can change them.", "The remaining notes are on the crystal's structure and ground state.", "The gap in r²SCAN+rVV10 is typically 20 to 30% too narrow, by our tests."], "caution": "Some of these results are doubtful; see the notes after them.", "structure": {"cell": {"a": 19.596, "b": 9.959, "c": 8.32}, "sites": [["K", "8b", 0.1203, 0.213, 0], ["Hg", "4a", 0, 0, 0.3497], ["Hg", "8b", 0.2448, 0.4648, 0.1837], ["Sn", "8b", 0.1315, 0.2188, 0.5017], ["S", "8b", 0.0275, 0.2308, 0.3432], ["S", "8b", 0.124, 0.0163, 0.6608], ["S", "8b", 0.1331, 0.4212, 0.6614], ["S", "8b", 0.2308, 0.2158, 0.343]], "relaxed_in": "r²SCAN+rVV10", "starting_structure": "a measured one from the Crystallography Open Database"}, "values": {"gap_slope_with_pressure_meV_per_GPa": -117, "gap_slope_with_log_volume_eV": 2.42, "least_direct_gap_slope_with_log_volume_eV": 0.88, "hydrostatic_bulk_modulus_GPa": 20.7}, "ground_state": {"method": "r²SCAN+rVV10", "program": "dft", "energy_above_hull_meV_per_atom": 1, "band_gap_eV": 1.55, "band_gap_with_spin_orbit_eV": 1.54, "magnetic_order": "none"}, "notes_on_the_results": {"notes": ["With 2% less and more volume (steps of 0.02 in ln V), and the shape and atoms relaxed, the pressure changes by +0.44 and −0.39 GPa, which is a bulk modulus of 20.7 GPa. Each 1% of volume changes a by 0.24%, b by 0.21% and c by 0.55%.", "The r²SCAN+rVV10 gap changes by −49 meV when squeezed and by +48 meV when stretched, so dE/d ln V is 2.42 eV and dE/dP is −117.0 meV per GPa.", "The least direct gap changes by −19 meV when squeezed and by +17 meV when stretched, so its dE/d ln V is 0.88 eV and its dE/dP is −42.8 meV per GPa.", "A slope of under 1 eV in the volume is within the method's error, so even its sign is unsure."]}, "run_times": {"this_property": ["r²SCAN+rVV10 relaxation in a fixed cell, 8 runs (30 atoms, 50 k-points): from 64 s to 2.8 min (both of those: 4 steps) on 16 vCPUs (Intel Xeon), summing to 14 min.", "r²SCAN+rVV10 single point with band energies, 3 runs (30 atoms, 16 k-points): from 44 s to 47 s (both of those: bands at 34 k-points) on 16 vCPUs (Intel Xeon), summing to 2.2 min.", "Together these used 4.4 vCPU-hours."]}}